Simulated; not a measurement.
{"formula": "BaYCuS3", "space_group": "Cmcm", "property": "infrared spectrum", "method": {"name": "r²SCAN, from the harmonic vibrations at Γ and the Born charges", "program": "dft", "known_error": "In our tests of r²SCAN on 200 measured infrared and Raman lines of 41 crystals, half of the frequencies were within 1.6% and nine in ten within 7%, soft ones worst, but no intensity was compared with a measurement."}, "notes": ["By symmetry, the optical modes are 5Ag + 4B1g + B2g + 5B3g, seen in Raman spectra alone; 6B1u + 6B2u + 4B3u, seen in infrared spectra alone; and 2Au, seen in neither.", "The lines are at their harmonic, transverse frequencies. Stability away from Γ wasn't calculated. Only some are described one by one, mostly the strongest. Intensities are areas, averaged over directions and for a mole of the formula as it's written. A relative one has the largest as 100, and is null where symmetry forbids the line. Brackets give the direction of the field that is absorbed. Only the main shares of the kinetic energy are given. A line with no motion named may still stretch bonds.", "The remaining notes are on the crystal's structure and ground state.", "r²SCAN puts Cu's and Ag's filled d levels too high, so such a compound's gap is typically 0.6 to 1.1 eV too narrow, and can close."], "structure": {"cell": {"a": 4.012, "b": 13.524, "c": 10.242}, "sites": [["Ba", "4c", 0, 0.256, 0.25], ["Y", "4a", 0, 0, 0], ["Cu", "4c", 0, 0.5321, 0.25], ["S", "4c", 0, 0.9347, 0.25], ["S", "8f", 0, 0.3687, 0.5644]], "relaxed_in": "r²SCAN", "starting_structure": "a calculated one from the Materials Project"}, "values": {"infrared_active_lines": 16, "strongest_line_cm-1": 197, "its_intensity_km_per_mol": 805, "total_intensity_km_per_mol": 2227, "highest_polar_longitudinal_frequency_cm-1": 333, "lines": [{"frequency_cm-1": 62, "symmetry": "B1u (∥ c)", "relative_intensity": 4, "raman_active": false, "kinetic_energy": "Ba 50%, Y 22%, S 16%"}, {"frequency_cm-1": 107, "symmetry": "B2u (∥ b)", "relative_intensity": 8, "raman_active": false, "kinetic_energy": "Cu 63%, Ba 23%"}, {"frequency_cm-1": 113, "symmetry": "B1u (∥ c)", "relative_intensity": 5, "raman_active": false, "kinetic_energy": "Y 52%, S 26%"}, {"frequency_cm-1": 129, "symmetry": "B2u (∥ b)", "relative_intensity": 13, "raman_active": false, "kinetic_energy": "Ba 41%, Y 35%, S 18%"}, {"frequency_cm-1": 197, "symmetry": "B3u (∥ a)", "relative_intensity": 100, "raman_active": false, "kinetic_energy": "S 69%, Y 26%"}, {"frequency_cm-1": 212, "symmetry": "B1u (∥ c)", "relative_intensity": 60, "raman_active": false, "kinetic_energy": "S 64%, Y 26%"}, {"frequency_cm-1": 242, "symmetry": "B2u (∥ b)", "relative_intensity": 45, "raman_active": false, "kinetic_energy": "S 59%, Y 33%"}, {"frequency_cm-1": 245, "symmetry": "B1u (∥ c)", "relative_intensity": 8, "raman_active": false, "kinetic_energy": "S 65%, Y 21%", "motion": "stretches Cu–S"}, {"frequency_cm-1": 290, "symmetry": "B1u (∥ c)", "relative_intensity": 25, "raman_active": false, "kinetic_energy": "S 86%"}, {"frequency_cm-1": 318, "symmetry": "B3g", "relative_intensity": null, "raman_active": true, "kinetic_energy": "S 100%"}], "all_absorbing_lines_cm-1": [62, 86, 94, 107, 113, 129, 129, 172, 197, 212, 229, 242, 245, 264, 280, 290], "their_relative_intensities": [4, 1, 0, 8, 5, 13, 3, 0, 100, 60, 0, 45, 8, 3, 1, 25]}, "ground_state": {"method": "r²SCAN", "program": "dft", "energy_above_hull_meV_per_atom": 0, "magnetic_order": "none"}, "notes_on_the_results": {"notes": ["The Born charges, as means over directions and each element's atoms, are 2.92 for Ba, 3.74 for Y, 0.33 for Cu and −2.33 for S."]}, "run_times": {"this_property": ["r²SCAN DFPT Γ-point phonons, permittivity and Born charges with their ground state (12 atoms, 81 k-points, 160-point k-mesh for the field's response in a reduced basis): 8.4 min on 16 vCPUs (Intel Xeon)."]}}